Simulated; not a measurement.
{"formula": "AgGeSiP3", "space_group": "Cm", "property": "Seebeck coefficient against doping and temperature", "of": {"carriers": "electrons"}, "method": {"name": "Boltzmann equation at a constant relaxation time, on r²SCAN's bands with spin–orbit coupling", "program": "The DFT code and BoltzTraP2 26.3.1", "known_error": "In our tests on six undoped semimetals at 300 K, it had the wrong sign in four, and missed the measured coefficients by 9 to 177 μV/K. In later tests with the DFT code on ScAs and WSi₂, whose bands overlap by over 1 eV, it had the right signs, and missed their small coefficients by up to 7 μV/K. In our tests on 18 doped crystals with gaps under 1 eV in r²SCAN, it missed 76 measured coefficients by 24 μV/K in the median, and nine in ten by under 100."}, "notes": ["BoltzTraP2 interpolated the bands from 536 k-points that symmetry leaves distinct, and misses further points near the edges by about 2 meV.", "Each mass is that of one parabolic band with as many electrons and the same conductivity or Seebeck coefficient. Those are of the electrons alone, and count the undoped crystal's own among them.", "The values without an axis are for grains of all orientations side by side. In so low a symmetry the axes are the conductivity's principal ones, which are found anew at each doping and temperature.", "While one sign of carrier conducts, the coefficient depends on how the relaxation time changes with energy, and not on its length. The second set of values has scattering in proportion to the density of states, which in doped crystals missed measurements by more, nearly always falling short, and sometimes had the wrong sign. Among undoped semimetals it had the measured sign in CoSi, NbP, NbAs, TaAs and ScAs, but on r²SCAN's bands not in Fe₂VAl.", "Doping only moves the Fermi level in the static crystal's bands, which is crude at 10²¹ per cm³. Phonon drag and polarons are left out, and whether the crystal can be so doped or so heated isn't calculated."], "caution": "Some of these results are doubtful; see the notes after them.", "structure": {"cell": {"a": 12.743, "b": 3.753, "c": 5.608, "beta": 115.89}, "sites": [["Ag", "2a", 0, 0, 0], ["Ge", "2a", 0.3336, 0, 0.3368], ["Si", "2a", 0.6635, 0, 0.665], ["P", "2a", 0.1735, 0, 0.9139], ["P", "2a", 0.5033, 0, 0.2928], ["P", "2a", 0.8218, 0, 0.5803]], "relaxed_in": "r²SCAN", "starting_structure": "a calculated one from the Open Quantum Materials Database"}, "values": {"net_doping_per_cm3": [1e+18, 1e+19, 1e+20, 1e+21], "seebeck_coefficient_microvolt_per_K": {"300 K": [-35, -47, -96, -44], "600 K": [-51, -59, -114, -86], "900 K": [-61, -66, -106, -119]}, "seebeck_coefficient_with_scattering_by_density_of_states_microvolt_per_K": {"300 K": [-28, -33, -39, -16], "600 K": [-14, -18, -43, -31], "900 K": [-7, -9, -28, -43]}, "seebeck_coefficient_by_axis_microvolt_per_K": {"best conducting": {"300 K": [-30, -43, -104, -43], "600 K": [-54, -62, -121, -82], "900 K": [-62, -67, -108, -112]}, "second": {"300 K": [-77, -82, -78, -37], "600 K": [-82, -86, -102, -78], "900 K": [-84, -87, -109, -115]}, "third": {"300 K": [15, 5, -54, -85], "600 K": [31, 23, -56, -151], "900 K": [-20, -25, -82, -187]}}, "conductivity_over_relaxation_time_1e18_per_ohm_m_s": {"300 K": [5.0, 5.1, 9.2, 68], "600 K": [9.6, 9.8, 12, 67], "900 K": [16, 16, 18, 65]}, "conductivity_over_relaxation_time_by_axis_1e18_per_ohm_m_s": {"best conducting": {"300 K": [11, 11, 20, 180], "600 K": [22, 23, 29, 170], "900 K": [38, 38, 43, 160]}, "second": {"300 K": [2.8, 3.0, 5.6, 20], "600 K": [4.3, 4.4, 5.9, 21], "900 K": [5.9, 6.0, 6.9, 21]}, "third": {"300 K": [1.2, 1.2, 1.6, 9.9], "600 K": [2.2, 2.2, 2.2, 13], "900 K": [3.8, 3.8, 3.9, 16]}}, "undoped_seebeck_coefficient_microvolt_per_K": {"300 K": -34, "600 K": -51, "900 K": -60}, "undoped_seebeck_coefficient_with_scattering_by_density_of_states_microvolt_per_K": {"300 K": -27, "600 K": -14, "900 K": -7}, "undoped_seebeck_coefficient_by_axis_microvolt_per_K": {"best conducting": {"300 K": -28, "600 K": -53, "900 K": -61}, "second": {"300 K": -77, "600 K": -82, "900 K": -84}, "third": {"300 K": 17, "600 K": 32, "900 K": -19}}, "undoped_conductivity_over_relaxation_time_1e18_per_ohm_m_s": {"300 K": 5.0, "600 K": 9.6, "900 K": 16}, "undoped_conductivity_over_relaxation_time_by_axis_1e18_per_ohm_m_s": {"best conducting": {"300 K": 11, "600 K": 22, "900 K": 38}, "second": {"300 K": 2.8, "600 K": 4.3, "900 K": 5.9}, "third": {"300 K": 1.2, "600 K": 2.2, "900 K": 3.8}}, "undoped_carriers_of_each_sign_per_cm3": {"300 K": 3.4e+19, "600 K": 7.2e+19, "900 K": 1.3e+20}, "fermi_level_above_the_conduction_band_bottom_eV": {"300 K": [0.06, 0.06, 0.12, 0.33], "600 K": [0.05, 0.06, 0.1, 0.32], "900 K": [0.05, 0.05, 0.08, 0.3]}, "conductivity_mass_in_electron_masses": {"300 K": [0.3, 0.3, 0.33, 0.41], "600 K": [0.35, 0.35, 0.36, 0.42], "900 K": [0.39, 0.39, 0.39, 0.44]}, "seebeck_mass_in_electron_masses": {"300 K": [0.71, 0.72, 0.91, 1.5], "600 K": [1.0, 1.0, 1.1, 1.5], "900 K": [1.2, 1.2, 1.3, 1.5]}, "highest_power_factor_over_relaxation_time_1e10_W_per_m_K2_s": {"300 K": 13, "600 K": 50, "900 K": 91}, "doping_at_that_power_factor_per_cm3": {"300 K": 6e+20, "600 K": 1e+21, "900 K": 1e+21}, "seebeck_coefficient_at_that_power_factor_microvolt_per_K": {"300 K": -56, "600 K": -86, "900 K": -119}, "with_a_coefficient_of_at_least_100_microvolt_per_K": {"highest_power_factor_over_relaxation_time_1e10_W_per_m_K2_s": {"600 K": 48}, "doping_at_that_power_factor_per_cm3": {"600 K": 7e+20}, "seebeck_coefficient_at_that_power_factor_microvolt_per_K": {"600 K": -100}}, "overlap_of_these_bands_eV": 0.08}, "ground_state": {"method": "r²SCAN", "program": "dft", "energy_above_hull_meV_per_atom": 22, "magnetic_order": "none"}, "notes_on_the_results": {"notes": ["The undoped crystal's own electrons and holes change the coefficient by 10 μV/K or more up to 10²⁰ per cm³ at 300 K, up to 10²⁰ at 600 K and up to 10²⁰ at 900 K, and the second set's often at heavier doping and lower temperature too. Those values hang on the overlap, and on giving electrons and holes the same relaxation time. r²SCAN can close a real gap. HSE06 gives these bands a gap of 0.31 eV.", "The bands have an overlap of 0.08 eV, against an overlap of 0.08 eV without spin–orbit coupling. A narrow gap or an overlap can change much with the method, and these results with it.", "Within 0.3 eV of their bottom, the conduction bands have minima at a point near k = (1.24, 0, −0.32) (2 valleys) and at a point near k = (0.61, 0, 0.26) (2 valleys, 0.27 eV higher). Here k is in the reciprocal axes of the conventional cell. Valleys with a barrier of under 15 meV between them count as one.", "If the real crystal has a gap, even HSE06 may leave it too narrow or closed, since the structure was relaxed without one, which can move the bonds that set it.", "The undoped values hang on the overlap, and the coefficient above all on the assumption that electrons and holes have the same relaxation time.", "The highest power factor is sought among the dopings of 10¹⁷ to 10²¹ per cm³ that give the coefficient the carriers' own sign, and leave the Fermi level within 0.5 eV of the overlap. At 600 and 900 K it is still rising at one of those limits. At 300 and 600 K its coefficient is under 100 μV/K in size, so the carriers' own conduction of heat would leave a poor thermoelectric.", "The remaining notes are on the crystal's structure and ground state.", "The ground state's bands, in r²SCAN, touch or overlap only slightly, and that functional can close a real gap."]}, "run_times": {"this_property": ["r²SCAN+SOC single point with band energies, 3 runs (6 atoms, 432 k-points): from 24 s (bands at 94 k-points) to 34 s (bands at 252 k-points) on 16 vCPUs (AMD EPYC), summing to 92 s.", "BoltzTraP2, band interpolation and Boltzmann transport (6 atoms, 8 bands, 536 irreducible k-points): 8 s on 4 vCPUs (AMD EPYC).", "BoltzTraP2, band interpolation and search for valleys (6 atoms, 8 bands, 536 irreducible k-points): 6 s on 4 vCPUs (AMD EPYC).", "Together these used 25 vCPU-minutes."]}}